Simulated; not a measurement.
{"formula": "Au5In2Al", "space_group": "Cm", "property": "optical response and colour of a metal", "method": {"name": "r²SCAN", "program": "dft", "known_error": "In our tests on 21 metals, its reflectance near 633 nm missed the measured one by 4 percentage points in the median, but by 19 to 28 in copper, TiN and AuAl₂, and in an earlier test by 38 in VN."}, "notes": ["The spectrum is that of independent particles, without local fields or spin–orbit coupling. The free electrons' damping isn't calculated, but taken as 0.1 eV. The transitions between bands are smeared by 0.1 eV, and their lifetimes, which would smooth peaks and dips, are left out.", "A reflectance is a flat surface's at normal incidence, and the colour is that of its mirror reflection in daylight. They and ε are means over polarisations. The film is free-standing and has that mean ε, and the sunlight is AM1.5G. The sphere is far smaller than the wavelength, and a value for a range is a mean over photon energy.", "r²SCAN puts the filled d bands of Au too high, so any transitions from them begin too low, in a true metal by some tenths of an eV.", "The lowest plasmon is taken as the first energy at which ε₁ rises through zero with an ε₂ under 2, or under 5 if that zero is sharp. The strongest peak of energy loss can lie far higher. Over 8 eV ε₁ often grazes zero, so the plasmon can be many eV wide, and another zero could have counted. Its energy hasn't been tested against measurement."], "structure": {"cell": {"a": 6.512, "b": 8.843, "c": 6.036, "beta": 115.48}, "sites": [["Au", "2a", 0, 0, 0], ["Au", "2a", 0.2699, 0, 0.7291], ["Au", "2a", 0.5321, 0, 0.4502], ["Au", "4b", 0.3244, 0.2357, 0.097], ["In", "4b", 0.3911, 0.2819, 0.5971], ["Al", "2a", 0.6582, 0, 0.107]], "relaxed_in": "r²SCAN", "starting_structure": "a calculated one from the Alexandria database"}, "values": {"unscreened_plasma_energy_of_free_electrons_eV": 5.63, "least_unscreened_plasma_energy_over_polarisations_eV": 5.3, "polarisation_of_plasmon_and_onset": "none, as they are those of the mean ε", "lowest_plasmon_eV": 10.65, "interband_onset_eV": null, "reflectance_percent": {"450 nm": 68, "550 nm": 74, "633 nm": 74, "650 nm": 74}, "permittivity_at_633_nm": {"ε1": -18, "ε2": 21}, "interband_ε2": {"0.5 eV": 133, "0.75 eV": 84, "1 eV": 57, "1.25 eV": 40, "1.5 eV": 29, "2 eV": 20, "3 eV": 8.7, "5 eV": 4.3}, "plasmonic_quality_−ε1/ε2_at_633_nm": 0.88, "colour_CIELAB": {"L*": 89, "a*": -1, "b*": 4, "C*": 4}, "sunlight_absorbed_by_an_opaque_piece_percent": 24, "daylight_through_a_10_nm_film_percent": 22, "width_of_hyperbolic_range_eV": 0.0, "absorption_of_a_small_sphere_in_water_um2_per_um3": {"400 to 700 nm": 15, "700 to 1350 nm": 2.7}, "mean_interband_ε2_from_800_to_2500_nm": 63}, "ground_state": {"method": "r²SCAN", "program": "dft", "energy_above_hull_meV_per_atom": 67, "magnetic_order": "none"}, "notes_on_the_results": {"notes": ["The free electrons' plasma energy is 5.63 eV (5.9 at 16° from a, 5.7 along b and 5.3 at 42° from c). With the transitions between bands, the lowest plasmon lies at 10.65 eV, where the mean ε₁ rises through zero and ε₂, with the free electrons' part, is 1.8.", "The mean ε₂ of the transitions between bands is already over 1 at 0.3 eV, the lowest energy that is looked at, so no onset is given. A clear window, in which it stays under 1 just above the plasmon, is looked for only where the plasmon lies under 5 eV.", "At 633 nm, depending on the polarisation, the reflectance runs from 73 to 76%, a contrast of 3 points.", "The absorption of a small sphere of it in water has no strong, clear peak between 0.5 and 5 eV, but rises to 108 μm² per μm³ by 5 eV. The sphere's plasmon needs ε₁ near −3.5 and a small ε₂."]}, "run_times": {"this_property": ["r²SCAN single point with independent-particle optics (8 atoms, 384 k-points, 192-point k-mesh for the optics, 110 bands, k·p interpolation between the k-points): 2.8 min on 4 vCPUs (AMD EPYC)."]}}